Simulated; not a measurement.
{"formula": "C4H6LiN3O6", "space_group": "P-1", "property": "orbital make-up of the electronic states", "method": {"name": "r²SCAN+rVV10, with Löwdin's projections of the states", "program": "our DFT code", "known_error": "In our tests on 61 crystals, our DFT code and VASP agreed within 0.05 eV on a centre and 1 point on a share nine times in ten, but another choice of orbitals often changes a share by 10 to 60% of itself, and typically moves a centre by 0.1 eV, or by 0.3 for an early metal's d and 0.7 for a metal's p."}, "notes": ["Our DFT code projects the states on free atoms' orbitals, made orthogonal by Löwdin's method, and our own script averages over energy, so counts and shares are approximate.", "A shell's centre is the mean energy of the middle 80% of its filled states, over all its element's atoms, and its marks are the means around their 10% and 90% points. Its count includes its share of the bonds, so a formally empty shell has one too.", "Energies are from the valence-band top, and states are counted down to −12 eV. A shell may have gaps between its marks, so its centre is a mean and needn't be a level. Weight in a distant band can pull a mark far out, and the centre too.", "The shares of the highest filled and the lowest empty state are means over any states that are degenerate with them. Those within 0.3 eV can differ, since a flatter band nearby can outweigh that state.", "The rest of the states lies in shells that aren't named, such as most elements' outer s, or in no orbital, as between the atoms. Most metals' empty p shells aren't projected on, so their neighbours' counts and shares take in part of that weight.", "The remaining notes are on the crystal's structure and ground state.", "In a crystal of molecules, the gap in r²SCAN+rVV10 was typically 35 to 45% narrower than by G₀W₀ in our tests."], "caution": "Some of these results are doubtful; see the notes after them.", "values": {"filled_shells": {"C 2p": {"electrons_per_atom": 2.3, "centre_eV": -5.51, "lower_mark_eV": -10.4, "upper_mark_eV": -0.5}, "O 2p": {"electrons_per_atom": 4.8, "centre_eV": -2.78, "lower_mark_eV": -7.0, "upper_mark_eV": -0.3}, "N 2p": {"electrons_per_atom": 3.3, "centre_eV": -4.15, "lower_mark_eV": -10.1, "upper_mark_eV": -0.6}, "H 1s": {"electrons_per_atom": 0.4, "centre_eV": -6.65, "lower_mark_eV": -9.7, "upper_mark_eV": -3.4}}, "shares_within_0.3_eV_of_the_valence_band_top_percent": {"O 2p": 75, "N 2p": 11, "C 2p": 10, "the rest": 3}, "shares_within_0.3_eV_of_the_conduction_band_bottom_percent": {"C 2p": 53, "O 2p": 28, "N 2p": 16, "the rest": 3}, "shares_of_the_highest_filled_state_percent": {"O 2p": 61, "N 2p": 24, "C 2p": 8, "the rest": 6}, "shares_of_the_lowest_empty_state_percent": {"C 2p": 53, "O 2p": 27, "N 2p": 17, "the rest": 3}}, "structure": {"cell": {"a": 5.003, "b": 7.746, "c": 10.006, "alpha": 67.61, "beta": 77.72, "gamma": 87.35}, "sites": [["Li", "2i", 0.0117, 0.1694, 0.0146], ["C", "2i", -0.0031, 0.7398, 0.7256], ["C", "2i", 0.0817, 0.7054, 0.4691], ["C", "2i", 0.1223, 0.6715, 0.6193], ["C", "2i", 0.2294, 0.1348, 0.2673], ["O", "2i", 0.1241, 0.2025, 0.5686], ["O", "2i", 0.2148, 0.0752, 0.8616], ["O", "2i", 0.2314, 0.6964, 0.1101], ["O", "2i", 0.2529, 0.6421, 0.3906], ["O", "2i", 0.2935, 0.0918, 0.1588], ["O", "2i", 0.3567, 0.0729, 0.3772], ["N", "2i", 0.1208, 0.6697, 0.8418], ["N", "2i", 0.3143, 0.5618, 0.6804], ["N", "2i", 0.3119, 0.5607, 0.8148], ["H", "2i", 0.1882, 0.1268, 0.76], ["H", "2i", 0.2312, 0.6926, 0.209], ["H", "2i", 0.273, 0.1241, 0.4579], ["H", "2i", 0.3862, 0.6248, 0.089], ["H", "2i", 0.4017, 0.0303, 0.8554], ["H", "2i", 0.4565, 0.4864, 0.6363]], "relaxed_in": "r²SCAN+rVV10", "starting_structure": "a measured one from the Crystallography Open Database"}, "ground_state": {"method": "r²SCAN+rVV10", "program": "our DFT code", "energy_above_hull_meV_per_atom": 149, "magnetic_order": "none"}, "notes_on_the_results": {"notes": ["What a shell has below the lowest energy that is counted, as in the 2s bands of N, O and F, is left out, so its count can be short. That limit may run through a band here, so the marks and centres of C 2p and N 2p may depend on it.", "The remaining notes are on the crystal's structure and ground state.", "Its volume ends 8% smaller than in the measured structure from which it began. The calculation leaves out thermal and zero-point expansion."]}, "run_times": {"this_property": ["Our DFT code, r²SCAN+rVV10 single point with density of states (40 atoms, 60 k-points, 576-point k-mesh for the density of states): 81 s on 16 vCPUs (AMD EPYC)."]}}